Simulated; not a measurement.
{"formula": "CaAuF4", "space_group": "I4/mcm", "property": "a calculation that gave no result", "of": {"calculation": "magnetocrystalline anisotropy", "settings": {"functional": "r2SCAN", "self-consistent": false}}, "method": {"name": "magnetocrystalline anisotropy, for the crystal as relaxed in r²SCAN", "program": "dft"}, "notes": ["The remaining notes are on the crystal's structure and ground state.", "With spin–orbit coupling a gap in r²SCAN is usually too narrow, so it needn't be nearer the real one than the gap without.", "r²SCAN can choose the wrong magnetic order, or give one to a crystal that really has none."], "caution": "The crystal's structure or ground state is in some doubt; see the notes after the results.", "structure": {"cell": {"a": 5.525, "c": 11.099}, "sites": [["Ca", "4a", 0, 0, 0.25], ["Au", "4d", 0, 0.5, 0], ["F", "16l", 0.1859, 0.6859, 0.1388]], "relaxed_in": "r²SCAN", "starting_structure": "a calculated one from the Alexandria database"}, "ground_state": {"method": "r²SCAN", "program": "dft", "energy_above_hull_meV_per_atom": 63, "magnetic_order": "antiferromagnetic"}, "notes_on_the_results": {"notes": ["The anisotropy is not settled, since the spins' response to spin–orbit coupling could not be solved in second variation. Self-consistent runs, which don't need that response, weren't made.", "The remaining notes are on the crystal's structure and ground state.", "Without a U, the gap in r²SCAN of a compound with moments on an open d shell can be several times too narrow."]}, "run_times": {"this_calculation": ["r²SCAN single point with force-theorem magnetic anisotropy, stopped by an error (24 atoms, 32 k-points, spin-polarised): 38 s on 16 vCPUs (AMD EPYC).", "r²SCAN single point (24 atoms, 32 k-points, spin-polarised): 44 s on 4 vCPUs (AMD EPYC).", "pymatgen, Ewald sums of magnetic dipoles: 1 s on 4 vCPUs (AMD EPYC).", "Together these used 13 vCPU-minutes."]}}